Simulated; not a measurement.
{"material": "amorphous SiO₂/largely crystalline HfO₂ with an oxide layer of 75% Sn and 25% Ge", "family": "dipole layers between amorphous silica and largely crystalline hafnia", "design": {"dopant": "Sn", "codopant": "Ge", "share": 25}, "added_cations_1e14_per_cm2": {"Ge": 1.81, "Sn": 5.44}, "method": "Learned potentials made this structure. NEP89 quenched the two films, and PET-MAD relaxed them, and then, with every mass set to 25 u, melted the middle of the stack at 5000 K, held it at 3200 K for 4.5 ps, cooled it to 1400 K in 9 ps and then to 100 K, and relaxed it. r²SCAN at 500 eV (PAW, Γ point, dipole correction) then relaxed it for up to 12 steps, towards 0.12 eV/Å. Atoms tagged 0 stayed where the potentials put them, and those tagged 2 moved as one body. The undoped stacks' and crystalline oxides' values were calculated beforehand in the DFT code, with the same PAW files. A threshold shift is the vacuum step of a blank, which is the same stack with a layer of HfO₂, less this stack's.", "check_against_measurements": "This method missed its check: for six elements, differences between mean shifts were 0.32 V off, where 0.25 was allowed and predicting no change gives 0.44. That supports a large change's direction, and not its size. The other quantities are unchecked. No measured shift was compared for Ge. No measured shift was compared for Sn.", "limits": "There is no silicon channel, gate metal or fixed charge, and the layer was put at the interface by hand. The potentials have no explicit long-range electrostatics. PET-MAD's energies favour large dipoles more than r²SCAN's do, so it probably exaggerates differences between layers. The slab's free faces can set its gap. The melt's height is fixed by an assumed volume for each oxide, which the added thickness mostly repeats.", "note": "This is one small glass. Its step scatters from glass to glass by 0.6 to 1.2 V, depending on the layer, so only the mean of many is a prediction. A state's shares are as the DFT code divides it among the atoms, and another division would give other shares.", "zero_of_the_shifts": "The blank only adds HfO₂ to HfO₂, which should shift nothing, yet its vacuum step lies 0.26 ± 0.05 V from that of the stack with no layer, for an unknown cause. So the zero of these shifts is unsure by about that much, and those from the blank were mostly more negative than the measured ones.", "threshold_shift_of_all_cells_V": {"mean": 0.03, "standard_error": 0.074, "cells": 123, "mean_from_the_stack_with_no_layer": 0.295}, "r2SCAN": {"vacuum_step_hafnia_less_silica_eV": -0.914, "slab_gap_eV": 2.786, "highest_filled_state_shares": {"O": 0.96, "Si": 0.0, "Hf": 0.04, "Sn": 0.0, "Ge": 0.0}, "lowest_empty_state_shares": {"O": 0.61, "Si": 0.02, "Hf": 0.04, "Sn": 0.33, "Ge": 0.01}, "threshold_shift_V": -0.763, "largest_force_left_eV_per_angstrom": 0.102, "dopants": {"Ge": {"effective_coordination_number": 3.99, "oxygen_bond_angstrom": 1.74, "share_of_its_oxygens_on_Si": 0.25, "share_of_its_oxygens_on_Hf": 0.5}, "Sn": {"effective_coordination_number": 4.64, "oxygen_bond_angstrom": 2.002, "share_of_its_oxygens_on_Si": 0.25, "share_of_its_oxygens_on_Hf": 0.58}}, "Si_O_Si_bridges": 43, "oxygens_on_one_Si": 10, "O_O_bonds": 0}, "structure_from_the_learned_potentials": {"cell_angstrom": [10.5, 10.5, 29.0], "elements": "O O O O Si O O Si Si Si O O Si O O O O Si Si O O O O O Si Si O Si O O O O O Si Si Si O Si Si Si Si O O O O O O Si O O O O O O O O O O Si Si Si O O Si O O Si O O O Si O O O Hf O O Hf O O O Hf O O Hf O Hf Hf O O O O Hf Hf Hf O O O Hf Hf O O O O O O O Hf Hf Hf Hf O O Hf Hf O O O O Hf O O Hf Hf O Hf O Hf O O O Hf O O O O O O Hf O O O O O O Sn Ge O Sn Ge O O Sn O O Sn O Sn O O O O Sn O O O O O", "tags": "010010111110011101101110100110101000000001110010011010100001000001101110212112121222212221121112211222222211111112221111121121121212121222221211111111111111111111111111", "positions_angstrom": [[6.782, 2.084, 7.305], [9.508, 8.286, 10.486], [2.41, 1.189, 8.103], [6.141, 0.869, 5.066], [1.408, 6.239, 11.981], [6.708, 7.78, 6.334], [5.278, 7.88, 11.871], [7.474, 0.763, 10.795], [10.353, 5.009, 9.59], [6.805, 8.256, 11.526], [2.234, 3.0, 11.376], [4.824, 8.987, 5.186], [7.979, 6.825, 6.752], [4.793, 2.534, 12.09], [4.571, 6.088, 9.854], [1.002, 5.733, 10.497], [10.348, 5.186, 7.987], [2.313, 0.464, 9.537], [8.546, 7.251, 9.646], [9.706, 1.882, 7.708], [0.98, 1.028, 10.286], [9.951, 10.33, 16.537], [8.955, 5.723, 10.028], [5.014, 4.557, 7.502], [3.794, 10.251, 15.589], [10.426, 5.354, 6.372], [1.465, 5.712, 5.92], [0.739, 2.479, 11.001], [2.139, 9.392, 9.163], [2.702, 5.34, 8.198], [10.463, 3.449, 9.959], [10.083, 3.88, 5.815], [10.384, 2.448, 12.36], [9.359, 0.531, 8.542], [7.016, 2.098, 5.692], [4.957, 0.007, 5.794], [5.346, 5.989, 5.244], [6.513, 0.741, 8.162], [1.21, 9.049, 7.826], [5.143, 7.518, 5.854], [9.977, 2.309, 6.161], [7.031, 7.506, 10.114], [7.019, 9.841, 11.384], [6.813, 6.9, 15.611], [9.336, 6.486, 5.876], [7.905, 10.429, 8.181], [3.577, 0.965, 10.4], [2.366, 6.455, 7.071], [0.948, 1.643, 5.826], [5.398, 3.814, 14.815], [6.315, 1.177, 9.713], [7.331, 5.355, 6.941], [0.332, 7.344, 12.51], [8.602, 1.874, 5.352], [4.1, 3.518, 9.666], [1.222, 7.476, 7.616], [6.362, 3.542, 5.292], [3.753, 7.246, 6.717], [2.174, 0.802, 6.506], [4.486, 6.5, 11.444], [5.979, 4.816, 6.222], [10.334, 9.829, 8.101], [5.356, 10.391, 7.391], [4.13, 4.898, 8.819], [1.809, 9.721, 6.478], [2.936, 6.76, 11.876], [3.725, 2.526, 10.897], [3.577, 0.885, 5.686], [8.968, 0.86, 10.121], [1.348, 5.086, 13.151], [9.563, 8.29, 12.14], [8.545, 7.534, 8.072], [7.594, 5.553, 22.108], [2.309, 9.804, 15.918], [2.342, 6.672, 22.405], [2.722, 4.13, 19.539], [2.349, 6.713, 20.298], [9.344, 1.42, 22.406], [2.022, 7.862, 18.272], [7.592, 8.079, 21.916], [7.971, 3.98, 13.267], [4.093, 4.088, 23.505], [4.084, 2.831, 21.922], [5.843, 8.044, 23.868], [2.342, 1.423, 22.406], [5.84, 6.886, 20.253], [5.845, 6.67, 22.4], [4.092, 9.337, 23.503], [2.345, 5.238, 23.934], [2.519, 9.45, 20.301], [5.54, 9.364, 19.682], [0.59, 8.078, 21.918], [7.676, 8.56, 19.81], [6.067, 5.901, 18.478], [4.476, 3.104, 19.456], [5.846, 5.236, 23.928], [0.591, 2.829, 21.923], [4.366, 6.971, 18.12], [4.283, 3.128, 16.167], [5.844, 1.421, 22.404], [9.344, 2.793, 23.876], [2.34, 8.045, 23.874], [5.843, 10.485, 23.931], [2.344, 10.487, 23.932], [4.092, 0.306, 22.112], [7.592, 2.828, 21.92], [9.326, 4.158, 19.694], [2.569, 5.773, 17.992], [7.744, 2.933, 19.858], [0.829, 3.435, 19.864], [3.942, 8.045, 19.814], [0.332, 2.394, 18.222], [10.034, 7.63, 17.884], [0.593, 9.334, 23.503], [7.594, 9.333, 23.501], [9.344, 10.483, 23.933], [7.232, 9.99, 14.855], [0.928, 10.166, 18.42], [3.68, 1.053, 18.56], [9.498, 0.641, 18.421], [9.28, 7.063, 20.329], [7.594, 0.304, 22.114], [0.904, 8.654, 16.689], [9.547, 3.992, 17.583], [9.342, 8.042, 23.871], [0.459, 8.079, 19.757], [5.481, 2.317, 17.665], [7.595, 4.087, 23.501], [9.474, 9.53, 19.824], [9.342, 5.236, 23.93], [5.928, 1.674, 20.165], [0.594, 4.085, 23.507], [0.708, 5.002, 18.306], [5.842, 2.796, 23.872], [9.848, 5.105, 15.831], [0.594, 0.302, 22.113], [0.595, 5.551, 22.114], [2.342, 2.795, 23.878], [9.345, 6.67, 22.401], [4.085, 8.081, 21.918], [9.248, 1.591, 20.309], [4.092, 5.555, 22.113], [7.291, 7.569, 18.124], [4.387, 9.253, 14.422], [4.452, 4.546, 17.798], [6.027, 3.761, 12.974], [2.276, 0.332, 19.294], [6.121, 4.262, 19.747], [5.996, 8.623, 15.345], [8.809, 2.441, 13.084], [9.056, 1.606, 14.565], [8.3, 2.378, 17.965], [8.621, 6.891, 16.599], [3.884, 1.341, 15.415], [9.765, 9.719, 12.869], [9.161, 10.092, 14.735], [2.001, 1.713, 20.315], [5.688, 0.409, 18.399], [2.483, 4.216, 16.154], [4.964, 9.786, 16.777], [9.748, 8.073, 15.326], [5.208, 5.374, 12.316], [1.183, 5.292, 15.067], [7.865, 5.175, 17.539], [8.023, 7.76, 12.535], [7.503, 1.797, 12.045], [1.839, 6.794, 16.12], [7.592, 10.314, 18.44]]}, "structure_after_r2SCAN": {"cell_angstrom": [10.5, 10.5, 29.0], "elements": "O O O O Si O O Si Si Si O O Si O O O O Si Si O O O O O Si Si O Si O O O O O Si Si Si O Si Si Si Si O O O O O O Si O O O O O O O O O O Si Si Si O O Si O O Si O O O Si O O O Hf O O Hf O O O Hf O O Hf O Hf Hf O O O O Hf Hf Hf O O O Hf Hf O O O O O O O Hf Hf Hf Hf O O Hf Hf O O O O Hf O O Hf Hf O Hf O Hf O O O Hf O O O O O O Hf O O O O O O Sn Ge O Sn Ge O O Sn O O Sn O Sn O O O O Sn O O O O O", "tags": "010010111110011101101110100110101000000001110010011010100001000001101110212112121222212221121112211222222211111112221111121121121212121222221211111111111111111111111111", "positions_angstrom": [[6.782, 2.084, 7.305], [9.497, 8.264, 10.456], [2.41, 1.189, 8.103], [6.141, 0.869, 5.066], [1.384, 6.214, 11.945], [6.708, 7.78, 6.334], [5.285, 7.825, 11.904], [7.452, 0.733, 10.779], [10.343, 5.005, 9.585], [6.796, 8.217, 11.502], [2.215, 2.976, 11.392], [4.824, 8.987, 5.186], [7.979, 6.825, 6.752], [4.775, 2.5, 12.068], [4.574, 6.077, 9.861], [0.996, 5.768, 10.439], [10.348, 5.186, 7.987], [2.295, 0.461, 9.537], [8.53, 7.226, 9.636], [9.706, 1.882, 7.708], [0.96, 1.028, 10.282], [9.594, 10.114, 16.437], [8.935, 5.698, 10.018], [5.014, 4.557, 7.502], [3.436, 10.081, 15.422], [10.426, 5.354, 6.372], [1.465, 5.712, 5.92], [0.717, 2.468, 11.022], [2.135, 9.39, 9.162], [2.702, 5.34, 8.198], [10.46, 3.454, 9.981], [10.083, 3.88, 5.815], [10.337, 2.428, 12.373], [9.359, 0.531, 8.542], [7.016, 2.098, 5.692], [4.957, 0.007, 5.794], [5.346, 5.989, 5.244], [6.513, 0.741, 8.162], [1.21, 9.049, 7.826], [5.143, 7.518, 5.854], [9.977, 2.309, 6.161], [7.008, 7.472, 10.088], [7.004, 9.8, 11.346], [6.51, 6.819, 15.362], [9.336, 6.486, 5.876], [7.905, 10.429, 8.181], [3.56, 0.953, 10.396], [2.366, 6.455, 7.071], [0.948, 1.643, 5.826], [5.239, 3.63, 14.807], [6.295, 1.165, 9.706], [7.331, 5.355, 6.941], [0.352, 7.359, 12.473], [8.602, 1.874, 5.352], [4.065, 3.517, 9.662], [1.222, 7.476, 7.616], [6.362, 3.542, 5.292], [3.753, 7.246, 6.717], [2.174, 0.802, 6.506], [4.484, 6.451, 11.458], [5.979, 4.816, 6.222], [10.334, 9.829, 8.101], [5.356, 10.391, 7.391], [4.13, 4.898, 8.819], [1.809, 9.721, 6.478], [2.934, 6.677, 11.895], [3.702, 2.512, 10.886], [3.577, 0.885, 5.686], [8.953, 0.85, 10.119], [1.205, 5.013, 13.039], [9.553, 8.257, 12.104], [8.545, 7.534, 8.072], [7.194, 5.278, 21.97], [1.977, 9.581, 15.799], [1.942, 6.398, 22.266], [2.315, 3.834, 19.393], [1.96, 6.434, 20.152], [8.944, 1.146, 22.267], [1.646, 7.607, 18.149], [7.192, 7.805, 21.777], [7.906, 3.92, 13.304], [3.692, 3.814, 23.366], [3.684, 2.557, 21.783], [5.442, 7.77, 23.729], [1.942, 1.149, 22.268], [5.451, 6.615, 20.117], [5.444, 6.396, 22.261], [3.692, 9.063, 23.364], [1.945, 4.964, 23.796], [2.134, 9.176, 20.188], [5.142, 9.093, 19.509], [0.189, 7.804, 21.78], [7.292, 8.292, 19.678], [5.684, 5.644, 18.348], [4.084, 2.838, 19.318], [5.446, 4.962, 23.79], [0.19, 2.555, 21.785], [3.987, 6.701, 17.992], [3.962, 2.929, 16.024], [5.443, 1.146, 22.266], [8.943, 2.519, 23.738], [1.94, 7.771, 23.736], [5.442, 10.21, 23.793], [1.944, 10.212, 23.794], [3.692, 0.032, 21.974], [7.192, 2.554, 21.782], [8.915, 3.915, 19.513], [2.181, 5.505, 17.883], [7.358, 2.674, 19.72], [0.409, 3.151, 19.714], [3.556, 7.778, 19.684], [-0.075, 2.136, 18.063], [9.663, 7.394, 17.728], [0.192, 9.06, 23.365], [7.193, 9.059, 23.363], [8.943, 10.209, 23.794], [6.935, 9.89, 14.571], [0.547, 9.896, 18.298], [3.301, 0.768, 18.446], [9.115, 0.385, 18.308], [8.875, 6.793, 20.176], [7.193, 0.03, 21.976], [0.564, 8.427, 16.562], [9.151, 3.742, 17.412], [8.942, 7.768, 23.732], [0.059, 7.801, 19.622], [5.082, 2.058, 17.527], [7.194, 3.812, 23.362], [9.089, 9.263, 19.7], [8.942, 4.962, 23.792], [5.541, 1.401, 20.023], [0.193, 3.811, 23.369], [0.318, 4.731, 18.145], [5.442, 2.522, 23.734], [9.523, 4.867, 15.657], [0.193, 0.028, 21.975], [0.195, 5.276, 21.976], [1.941, 2.521, 23.739], [8.945, 6.395, 22.263], [3.684, 7.806, 21.78], [8.887, 1.351, 20.172], [3.692, 5.28, 21.975], [6.913, 7.303, 17.988], [4.033, 9.143, 14.212], [4.066, 4.286, 17.687], [5.971, 3.699, 13.012], [1.898, 0.05, 19.173], [5.748, 3.988, 19.588], [5.684, 8.529, 15.064], [8.75, 2.385, 13.078], [8.919, 1.489, 14.531], [7.892, 2.12, 17.83], [8.25, 6.692, 16.442], [3.491, 1.174, 15.254], [9.702, 9.687, 12.837], [8.876, 9.964, 14.624], [1.572, 1.427, 20.173], [5.311, 0.157, 18.26], [2.163, 4.007, 15.995], [4.663, 9.625, 16.555], [9.396, 7.901, 15.192], [5.219, 5.328, 12.318], [0.856, 5.078, 14.941], [7.477, 4.95, 17.301], [8.021, 7.704, 12.485], [7.462, 1.764, 12.024], [1.485, 6.579, 15.99], [7.211, 10.047, 18.309]]}, "run_times": ["melt and quench of 2 cells with the learned potential PET-MAD, 64 runs (168 atoms): 3,478 to 8,667 s each on 4 vCPUs (AMD EPYC).", "r²SCAN relaxation, 128 runs (168 atoms): 98 to 833 s each on 16 vCPUs (AMD EPYC, Intel Xeon).", "HSE06 single point, 4 runs (168 atoms): 520 to 907 s each on 16 vCPUs (AMD EPYC, Intel Xeon)."]}